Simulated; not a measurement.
{"formula": "RbFe(SO4)2", "space_group": "P-3", "property": "band gap and magnetic moments under pressure", "method": {"name": "r²SCAN+U (U = 2.5 eV on Fe), from cells of slightly less and more volume with the shape and atoms relaxed, at 0 K", "program": "dft", "known_error": "In our tests of r²SCAN on nine mostly stiff crystals without moments, the gap's dE/d ln V was on average 1.0 eV from the measured one and its dE/dP 7 meV per GPa, though a soft crystal's error per GPa can be many times that, and those tests say nothing of a magnet's slopes."}, "notes": ["The remaining notes are on the crystal's structure and ground state.", "In our tests on oxides, the gap in r²SCAN with a U missed measured ones by 0.5 eV on average, and was about as often too wide as too narrow.", "r²SCAN+U can choose the wrong magnetic order, or give one to a crystal that really has none."], "caution": "Some of these results are doubtful; see the notes after them.", "values": {"gap_slope_with_pressure_meV_per_GPa": 23.1, "gap_slope_with_log_volume_eV": -0.6, "least_direct_gap_slope_with_log_volume_eV": -0.6, "log_moment_slope_with_log_volume": 0.0, "hydrostatic_bulk_modulus_GPa": 26.1}, "structure": {"cell": {"a": 4.871, "c": 8.328}, "sites": [["Rb", "1a", 0, 0, 0], ["Fe", "1b", 0, 0, 0.5], ["S", "2d", "1/3", "2/3", 0.2964], ["O", "2d", "1/3", "2/3", 0.1222], ["O", "6g", 0.0703, 0.36, 0.3569]], "relaxed_in": "r²SCAN+U (U = 2.5 eV on Fe)", "starting_structure": "a calculated one from the Materials Cloud three-dimensional crystals database, as copied in the data set Massive Atomic Diversity"}, "ground_state": {"method": "r²SCAN+U", "program": "dft", "energy_above_hull_meV_per_atom": 0, "band_gap_eV": 2.61, "magnetic_order": "antiferromagnetic"}, "notes_on_the_results": {"notes": ["With 2% less and more volume (steps of 0.02 in ln V), and the shape and atoms relaxed, in the same magnetic order, the pressure changes by +0.55 and −0.49 GPa, which is a bulk modulus of 26.1 GPa. Each 1% of volume changes a by 0.19% and c by 0.63%.", "The r²SCAN+U gap changes by +11 meV when squeezed and by −13 meV when stretched, so dE/d ln V is −0.60 eV and dE/dP is 23.1 meV per GPa.", "The gap stays direct, so the least direct gap has nearly the same slope.", "The integral of the spin density's size, which is 0.41 μB per atom, changes by 0.00% when squeezed and by 0.00% when stretched, so d ln m/d ln V is 0.00.", "A slope of under 1 eV in the volume is within the method's error, so even its sign is unsure."]}, "run_times": {"this_property": ["r²SCAN+U relaxation in a fixed cell, 9 runs (24 atoms, 128 k-points, spin-polarised): from 42 s (1 step) to 2.1 min (5 steps) on 16 vCPUs (AMD EPYC), summing to 12 min.", "r²SCAN+U single point with band energies, 3 runs (24 atoms, 128 k-points, spin-polarised): from 27 s (bands at 40 k-points) to 37 s (bands at 82 k-points) on 16 vCPUs (AMD EPYC), summing to 1.7 min.", "Together these used 3.7 vCPU-hours."]}}